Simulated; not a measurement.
{"formula": "CrB2O6", "space_group": "Ibam", "property": "infrared spectrum", "method": {"name": "r²SCAN, from the harmonic vibrations at Γ and the Born charges", "program": "dft", "known_error": "In our tests of r²SCAN on 200 measured infrared and Raman lines of 41 crystals, half of the frequencies were within 1.6% and nine in ten within 7%, soft ones worst, but no intensity was compared with a measurement."}, "notes": ["By symmetry, the optical modes are 7Ag + 8B1g + 6B2g + 6B3g, seen in Raman spectra alone; 5B1u + 7B2u + 7B3u, seen in infrared spectra alone; and 5Au, seen in neither.", "Only a few kinds of bond are examined in naming a mode's motion, so it may also stretch others.", "The lines are at their harmonic, transverse frequencies, and a negative one is imaginary. Stability away from Γ wasn't calculated. Intensities are areas, averaged over directions and for a mole of the formula as it's written. A relative one has the largest as 100, and is null where symmetry forbids the line. Brackets give the direction of the field that is absorbed. Only the main shares of the kinetic energy are given.", "The remaining notes are on the crystal's structure and ground state.", "The gap in r²SCAN is typically 20 to 30% too narrow, by our tests."], "caution": "Some of these results are doubtful; see the notes after them.", "structure": {"cell": {"a": 4.385, "b": 10.052, "c": 8.653}, "sites": [["Cr", "4a", 0, 0, 0.25], ["B", "8j", 0.1337, 0.1857, 0], ["O", "8j", 0.1833, 0.7979, 0], ["O", "16k", 0.2172, 0.0936, 0.139]], "relaxed_in": "r²SCAN", "starting_structure": "a calculated one from the Alexandria database"}, "values": {"infrared_active_lines": 19, "strongest_line_cm-1": 373, "its_intensity_km_per_mol": 2805, "total_intensity_km_per_mol": 13197, "highest_polar_longitudinal_frequency_cm-1": 1353, "lines": [{"frequency_cm-1": -20, "symmetry": "B3g", "relative_intensity": null, "raman_active": true, "kinetic_energy": "O 95%"}, {"frequency_cm-1": 26, "symmetry": "B2g", "relative_intensity": null, "raman_active": true, "kinetic_energy": "O 70%, Cr 21%"}, {"frequency_cm-1": 102, "symmetry": "B3g", "relative_intensity": null, "raman_active": true, "kinetic_energy": "O 56%, Cr 44%"}, {"frequency_cm-1": 123, "symmetry": "B1u (∥ c)", "relative_intensity": 2, "raman_active": false, "kinetic_energy": "O 90%"}, {"frequency_cm-1": 159, "symmetry": "B1g", "relative_intensity": null, "raman_active": true, "kinetic_energy": "O 74%, B 19%"}, {"frequency_cm-1": 172, "symmetry": "B2g", "relative_intensity": null, "raman_active": true, "kinetic_energy": "O 80%, B 16%"}, {"frequency_cm-1": 197, "symmetry": "Ag", "relative_intensity": null, "raman_active": true, "kinetic_energy": "O 72%, B 28%"}, {"frequency_cm-1": 229, "symmetry": "B3u (∥ a)", "relative_intensity": 0, "raman_active": false, "kinetic_energy": "O 78%"}, {"frequency_cm-1": 263, "symmetry": "B1g", "relative_intensity": null, "raman_active": true, "kinetic_energy": "O 51%, Cr 49%"}, {"frequency_cm-1": 275, "symmetry": "Au", "relative_intensity": null, "raman_active": false, "kinetic_energy": "O 96%"}, {"frequency_cm-1": 299, "symmetry": "B3u (∥ a)", "relative_intensity": 0, "raman_active": false, "kinetic_energy": "O 78%"}, {"frequency_cm-1": 304, "symmetry": "B3g", "relative_intensity": null, "raman_active": true, "kinetic_energy": "O 59%, B 27%"}, {"frequency_cm-1": 306, "symmetry": "B2u (∥ b)", "relative_intensity": 2, "raman_active": false, "kinetic_energy": "O 70%, Cr 15%"}, {"frequency_cm-1": 308, "symmetry": "B1u (∥ c)", "relative_intensity": 73, "raman_active": false, "kinetic_energy": "O 50%, B 37%", "motion": "stretches B–O"}, {"frequency_cm-1": 318, "symmetry": "B2g", "relative_intensity": null, "raman_active": true, "kinetic_energy": "O 64%, Cr 34%"}, {"frequency_cm-1": 339, "symmetry": "Au", "relative_intensity": null, "raman_active": false, "kinetic_energy": "O 99%"}, {"frequency_cm-1": 373, "symmetry": "B1u (∥ c)", "relative_intensity": 100, "raman_active": false, "kinetic_energy": "O 56%, B 28%, Cr 16%", "motion": "stretches B–O"}, {"frequency_cm-1": 383, "symmetry": "B3g", "relative_intensity": null, "raman_active": true, "kinetic_energy": "O 61%, B 34%", "motion": "stretches B–O"}, {"frequency_cm-1": 386, "symmetry": "B2g", "relative_intensity": null, "raman_active": true, "kinetic_energy": "B 49%, O 46%", "motion": "stretches B–O"}, {"frequency_cm-1": 416, "symmetry": "B2u (∥ b)", "relative_intensity": 3, "raman_active": false, "kinetic_energy": "O 85%"}, {"frequency_cm-1": 419, "symmetry": "B1g", "relative_intensity": null, "raman_active": true, "kinetic_energy": "O 90%"}, {"frequency_cm-1": 419, "symmetry": "Ag", "relative_intensity": null, "raman_active": true, "kinetic_energy": "O 95%"}, {"frequency_cm-1": 480, "symmetry": "B2u (∥ b)", "relative_intensity": 7, "raman_active": false, "kinetic_energy": "O 74%"}, {"frequency_cm-1": 483, "symmetry": "B1u (∥ c)", "relative_intensity": 17, "raman_active": false, "kinetic_energy": "O 89%"}, {"frequency_cm-1": 484, "symmetry": "B1g", "relative_intensity": null, "raman_active": true, "kinetic_energy": "O 78%"}, {"frequency_cm-1": 496, "symmetry": "B2g", "relative_intensity": null, "raman_active": true, "kinetic_energy": "O 83%"}, {"frequency_cm-1": 505, "symmetry": "Au", "relative_intensity": null, "raman_active": false, "kinetic_energy": "O 97%"}, {"frequency_cm-1": 512, "symmetry": "B3g", "relative_intensity": null, "raman_active": true, "kinetic_energy": "O 71%, B 22%"}, {"frequency_cm-1": 516, "symmetry": "Ag", "relative_intensity": null, "raman_active": true, "kinetic_energy": "O 99%"}, {"frequency_cm-1": 559, "symmetry": "B3u (∥ a)", "relative_intensity": 0, "raman_active": false, "kinetic_energy": "O 79%, Cr 19%"}, {"frequency_cm-1": 613, "symmetry": "B3u (∥ a)", "relative_intensity": 2, "raman_active": false, "kinetic_energy": "O 74%, B 26%"}, {"frequency_cm-1": 630, "symmetry": "Ag", "relative_intensity": null, "raman_active": true, "kinetic_energy": "O 77%, B 23%"}, {"frequency_cm-1": 651, "symmetry": "B2u (∥ b)", "relative_intensity": 98, "raman_active": false, "kinetic_energy": "O 48%, B 48%", "motion": "stretches B–O"}, {"frequency_cm-1": 661, "symmetry": "B1g", "relative_intensity": null, "raman_active": true, "kinetic_energy": "B 54%, O 43%", "motion": "stretches B–O"}, {"frequency_cm-1": 711, "symmetry": "Au", "relative_intensity": null, "raman_active": false, "kinetic_energy": "B 87%", "motion": "stretches B–O"}, {"frequency_cm-1": 864, "symmetry": "B3u (∥ a)", "relative_intensity": 1, "raman_active": false, "kinetic_energy": "B 84%, O 16%", "motion": "stretches B–O"}, {"frequency_cm-1": 875, "symmetry": "Ag", "relative_intensity": null, "raman_active": true, "kinetic_energy": "B 88%", "motion": "stretches B–O"}, {"frequency_cm-1": 893, "symmetry": "B2u (∥ b)", "relative_intensity": 36, "raman_active": false, "kinetic_energy": "O 78%, Cr 20%"}, {"frequency_cm-1": 897, "symmetry": "B1g", "relative_intensity": null, "raman_active": true, "kinetic_energy": "O 78%, Cr 21%"}, {"frequency_cm-1": 900, "symmetry": "Au", "relative_intensity": null, "raman_active": false, "kinetic_energy": "O 95%"}, {"frequency_cm-1": 903, "symmetry": "B3g", "relative_intensity": null, "raman_active": true, "kinetic_energy": "O 58%, Cr 30%"}, {"frequency_cm-1": 918, "symmetry": "B2g", "relative_intensity": null, "raman_active": true, "kinetic_energy": "O 57%, Cr 28%, B 15%"}, {"frequency_cm-1": 929, "symmetry": "B1u (∥ c)", "relative_intensity": 13, "raman_active": false, "kinetic_energy": "O 59%, Cr 29%"}, {"frequency_cm-1": 939, "symmetry": "Ag", "relative_intensity": null, "raman_active": true, "kinetic_energy": "O 98%"}, {"frequency_cm-1": 996, "symmetry": "B3u (∥ a)", "relative_intensity": 13, "raman_active": false, "kinetic_energy": "O 72%, Cr 24%"}, {"frequency_cm-1": 1151, "symmetry": "B2u (∥ b)", "relative_intensity": 4, "raman_active": false, "kinetic_energy": "B 53%, O 45%", "motion": "stretches B–O"}, {"frequency_cm-1": 1152, "symmetry": "B1g", "relative_intensity": null, "raman_active": true, "kinetic_energy": "B 58%, O 40%", "motion": "stretches B–O"}, {"frequency_cm-1": 1204, "symmetry": "B2u (∥ b)", "relative_intensity": 28, "raman_active": false, "kinetic_energy": "B 55%, O 42%", "motion": "stretches B–O"}, {"frequency_cm-1": 1213, "symmetry": "B1g", "relative_intensity": null, "raman_active": true, "kinetic_energy": "B 50%, O 46%", "motion": "stretches B–O"}, {"frequency_cm-1": 1216, "symmetry": "B3u (∥ a)", "relative_intensity": 69, "raman_active": false, "kinetic_energy": "B 53%, O 47%", "motion": "stretches B–O"}, {"frequency_cm-1": 1217, "symmetry": "Ag", "relative_intensity": null, "raman_active": true, "kinetic_energy": "B 53%, O 47%", "motion": "stretches B–O"}]}, "ground_state": {"method": "r²SCAN", "program": "dft", "energy_above_hull_meV_per_atom": 86, "magnetic_order": "none"}, "notes_on_the_results": {"notes": ["The second strongest line, at 651 cm⁻¹, is 98% as strong as the strongest, so a small error could make them change places.", "The Born charges, as means over directions and each element's atoms, are 3.40 for Cr, 3.55 for B and −1.75 for O. A line's dipole needn't follow from the mean Born charges, since their principal values run from 2.38 to 4.60 for Cr, from 2.62 to 4.07 for B and from −3.54 to −0.52 for O.", "The lowest vibration at Γ, at 20i cm⁻¹, is too near zero to tell whether the crystal would distort."]}, "run_times": {"this_property": ["r²SCAN DFPT Γ-point phonons, permittivity and Born charges with their ground state (18 atoms, 80 k-points, further k-points of its own for the field's response): 41 s on 16 vCPUs (Intel Xeon)."]}}